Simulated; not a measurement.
{"formula": "Y3Co8Ni", "space_group": "R-3m", "property": "plasma frequency and Fermi velocity", "method": {"name": "r²SCAN", "program": "The DFT code and BoltzTraP2 26.3.1", "known_error": "In our tests on 28 metals, its plasma frequencies missed the measured ones by 13% in the median and were mostly too high, most of all in the magnets Fe and FeSn, at 1.7 and 2.6 times the measured."}, "notes": ["BoltzTraP2 interpolated the bands from 826 irreducible k-points. The sums over the Fermi surface are at 300 K, without spin–orbit coupling. The plasma frequency is Drude's, unscreened. All electrons are taken to have one mean free path λ, which isn't calculated. Correlations that make electrons heavier are left out.", "These are the figures of the magnetic order that is given, and can change much with that order.", "The remaining notes are on the crystal's structure and ground state.", "r²SCAN puts the magnetic metals Cr, Fe and Co too low in energy beside many of their compounds, so one that has been made can seem unstable, most of all where that element is among its competing phases.", "r²SCAN can give a metal moments that are too large, or that the real one lacks, and can choose the wrong order."], "caution": "The crystal's structure or ground state is in some doubt; see the notes after the results.", "values": {"plasma_frequency_eV": 3.22, "rms_fermi_velocity_1e5_m_per_s": 2.73, "resistivity_times_mean_free_path_1e-16_ohm_m2": 16.0, "lowest_plasma_frequency_eV": 2.98, "highest_plasma_frequency_eV": 3.63, "resistivity_times_mean_free_path_along_best_axis_1e-16_ohm_m2": 13.4, "resistivity_times_mean_free_path_along_worst_axis_1e-16_ohm_m2": 17.6, "spin_polarisation_of_current_percent": 53}, "structure": {"cell": {"a": 5.005, "c": 24.398}, "sites": [["Y", "3a", 0, 0, 0], ["Y", "6c", 0, 0, 0.1407], ["Co", "6c", 0, 0, 0.3258], ["Co", "18h", 0.1587, 0.8413, 0.4127], ["Ni", "3b", 0, 0, 0.5]], "relaxed_in": "r²SCAN", "starting_structure": "a calculated one from the Open Quantum Materials Database"}, "ground_state": {"method": "r²SCAN", "program": "dft", "energy_above_hull_meV_per_atom": 51, "magnetic_order": "ferromagnetic", "kind_of_order_is_decided_in_this_method": false}, "notes_on_the_results": {"notes": ["The plasma frequency is 2.98 eV in the ab plane and 3.63 along c, with a root mean square of 3.22.", "The resistivity times λ is 17.6 × 10⁻¹⁶ Ω m² in the ab plane and 13.4 along c, with a harmonic mean of 16.0.", "The mean plasma frequency is 2.82 eV for the majority spin and 1.55 eV for the minority spin, which add in squares. In these sums the two spins have 0.20 and 0.58 states per eV and atom, with root-mean-square velocities of 4.68 and 1.53 × 10⁵ m/s. With one relaxation time, the current's spin polarisation is 53%, in favour of the majority spin.", "The remaining notes are on the crystal's structure and ground state.", "The magnetic order is undecided, since the lowest states are too close to rank with confidence."]}, "run_times": {"this_property": ["r²SCAN single point with band energies, 10 runs (12 atoms, 512 k-points, spin-polarised): from 21 s (bands at 58 k-points) to 52 s (bands at 320 k-points) on 16 vCPUs (AMD EPYC), summing to 6.0 min.", "BoltzTraP2, band interpolation and Boltzmann transport, 4 runs (12 atoms, 20 bands): from 8 s (58 irreducible k-points) to 11 s (396 irreducible k-points) on 4 vCPUs (AMD EPYC), summing to 37 s.", "Together these used 98 vCPU-minutes."]}}